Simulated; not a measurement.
{"material": "amorphous SiO₂/largely crystalline HfO₂ with an oxide layer of 50% B and 50% Ra", "family": "dipole layers between amorphous silica and largely crystalline hafnia", "design": {"dopant": "Ra", "codopant": "B", "share": 50}, "added_cations_1e14_per_cm2": {"B": 3.63, "Ra": 3.63}, "method": "Learned potentials made this structure. NEP89 quenched the two films, and PET-MAD relaxed them, and then, with every mass set to 25 u, melted the middle of the stack at 5000 K, held it at 3200 K for 4.5 ps, cooled it to 1400 K in 9 ps and then to 100 K, and relaxed it. r²SCAN at 500 eV (PAW, Γ point, dipole correction) then relaxed it for up to 12 steps, towards 0.12 eV/Å. Atoms tagged 0 stayed where the potentials put them, and those tagged 2 moved as one body. The undoped stacks' and crystalline oxides' values were calculated beforehand in the DFT code, with the same PAW files. A threshold shift is the vacuum step of a blank, which is the same stack with a layer of HfO₂, less this stack's.", "check_against_measurements": "This method missed its check: for six elements, differences between mean shifts were 0.32 V off, where 0.25 was allowed and predicting no change gives 0.44. That supports a large change's direction, and not its size. The other quantities are unchecked. No measured shift was compared for B. No measured shift was compared for Ra.", "limits": "There is no silicon channel, gate metal or fixed charge, and the layer was put at the interface by hand. The potentials have no explicit long-range electrostatics. PET-MAD's energies favour large dipoles more than r²SCAN's do, so it probably exaggerates differences between layers. The slab's free faces can set its gap. The melt's height is fixed by an assumed volume for each oxide, which the added thickness mostly repeats.", "note": "This is one small glass. Its step scatters from glass to glass by 0.6 to 1.2 V, depending on the layer, so only the mean of many is a prediction. A state's shares are as the DFT code divides it among the atoms, and another division would give other shares.", "zero_of_the_shifts": "The blank only adds HfO₂ to HfO₂, which should shift nothing, yet its vacuum step lies 0.26 ± 0.05 V from that of the stack with no layer, for an unknown cause. So the zero of these shifts is unsure by about that much, and those from the blank were mostly more negative than the measured ones.", "threshold_shift_of_all_cells_V": {"mean": -0.933, "standard_error": 0.08, "cells": 128, "mean_from_the_stack_with_no_layer": -0.669}, "r2SCAN": {"vacuum_step_hafnia_less_silica_eV": 0.101, "slab_gap_eV": 3.663, "highest_filled_state_shares": {"O": 0.92, "Si": 0.0, "Hf": 0.07, "B": 0.0, "Ra": 0.01}, "lowest_empty_state_shares": {"O": 0.71, "Si": 0.23, "Hf": 0.01, "B": 0.04, "Ra": 0.01}, "threshold_shift_V": -1.723, "largest_force_left_eV_per_angstrom": 0.476, "dopants": {"B": {"effective_coordination_number": 2.67, "oxygen_bond_angstrom": 1.342, "share_of_its_oxygens_on_Si": 0.27, "share_of_its_oxygens_on_Hf": 0.73}, "Ra": {"effective_coordination_number": 5.36, "oxygen_bond_angstrom": 2.794, "share_of_its_oxygens_on_Si": 0.11, "share_of_its_oxygens_on_Hf": 0.94}}, "Si_O_Si_bridges": 45, "oxygens_on_one_Si": 6, "O_O_bonds": 0}, "structure_from_the_learned_potentials": {"cell_angstrom": [10.5, 10.5, 29.0], "elements": "O Si O Si O O O Si Si Si Si O O O O O O O Si O O O O O O O O Si Si O O O Si Si Si Si O O O O O Si O Si Si O O Si O O O Si Si Si O O Si O O O O O O O O O O Si Si O O Si O O O O Hf O Hf O Hf O O O O O O O Hf O O O O Hf O Hf Hf Hf Hf Hf O O O O O O O O Hf Hf O O O O O O O O Hf Hf O O Hf O Hf O O Hf O Hf O Hf O O Hf O Hf O Hf Hf O Hf O O O O O B O O O Ra O B Ra O B O O B Ra Ra", "tags": "111000110111011110001100110111010010110011110001111000000001000001000001122112111111121221121221221122221211112111222112122222222112112122121122111111111111111111", "positions_angstrom": [[7.345, 3.895, 11.71], [1.569, 6.72, 11.943], [5.846, 2.574, 9.339], [8.991, 2.382, 6.162], [5.299, 9.043, 7.061], [9.316, 6.219, 5.076], [10.462, 3.004, 10.845], [7.523, 2.276, 11.531], [4.609, 7.704, 7.644], [0.375, 4.434, 10.168], [4.892, 2.391, 10.692], [10.494, 0.262, 11.478], [9.418, 9.768, 7.424], [0.694, 2.126, 13.286], [7.099, 5.448, 9.588], [3.12, 6.25, 11.774], [4.097, 5.337, 9.463], [3.86, 3.095, 7.95], [1.38, 1.75, 6.521], [6.755, 5.609, 5.069], [4.395, 3.749, 11.461], [4.619, 7.893, 9.288], [10.026, 8.776, 5.075], [5.055, 3.831, 5.81], [5.983, 1.702, 11.725], [8.085, 1.749, 10.086], [8.08, 2.36, 7.516], [4.242, 5.309, 11.091], [10.192, 6.885, 14.189], [1.345, 8.268, 11.561], [10.437, 7.407, 7.274], [8.703, 1.854, 12.541], [5.292, 5.45, 5.742], [2.692, 6.386, 6.093], [2.668, 0.878, 9.216], [8.342, 5.941, 8.702], [5.62, 5.974, 11.606], [9.678, 5.192, 9.344], [0.071, 2.704, 6.435], [8.96, 0.892, 5.458], [1.787, 4.165, 9.378], [10.321, 1.822, 12.031], [0.676, 5.591, 11.269], [0.69, 9.517, 10.728], [9.948, 10.167, 5.926], [8.339, 5.241, 7.261], [8.464, 3.611, 5.243], [7.186, 1.773, 8.744], [3.56, 4.721, 15.573], [1.899, 10.158, 9.896], [2.193, 3.065, 16.701], [4.161, 2.634, 6.428], [5.199, 0.071, 7.576], [8.218, 5.172, 5.642], [0.951, 0.298, 5.923], [2.693, 2.35, 5.756], [10.4, 7.28, 5.643], [2.547, 5.174, 7.186], [3.906, 0.121, 8.555], [10.19, 8.751, 9.712], [8.208, 7.57, 8.543], [5.4, 6.366, 7.109], [3.919, 6.022, 5.059], [6.625, 0.3, 8.284], [1.715, 1.569, 8.085], [3.441, 1.735, 10.372], [4.995, 1.237, 6.45], [9.597, 8.398, 8.274], [3.162, 4.442, 8.514], [3.12, 7.67, 6.987], [1.366, 6.71, 5.242], [7.087, 5.404, 11.196], [7.813, 8.359, 18.973], [1.927, 9.757, 23.937], [1.928, 6.26, 23.941], [9.44, 5.543, 14.709], [4.553, 4.452, 19.766], [1.925, 2.757, 23.937], [5.008, 8.496, 13.653], [5.581, 9.727, 14.974], [1.664, 2.58, 18.596], [0.083, 7.455, 18.141], [0.007, 4.528, 18.062], [4.904, 9.594, 20.327], [0.078, 1.453, 17.991], [4.332, 4.51, 21.928], [1.339, 5.175, 15.904], [9.582, 4.515, 21.926], [3.078, 8.008, 23.513], [2.572, 0.779, 18.755], [8.041, 6.131, 17.046], [9.585, 8.007, 21.928], [3.146, 8.051, 19.787], [3.074, 1.008, 23.51], [6.853, 1.01, 22.124], [1.981, 6.798, 18.804], [0.492, 9.758, 22.408], [5.743, 6.259, 22.412], [2.823, 6.708, 15.145], [9.488, 7.893, 19.821], [9.578, 1.014, 21.925], [1.607, 4.51, 22.123], [9.618, 9.762, 23.876], [9.616, 2.762, 23.877], [7.523, 2.748, 16.456], [9.62, 6.259, 23.883], [6.965, 8.025, 13.088], [7.921, 0.682, 18.565], [9.984, 6.045, 16.761], [9.574, 4.508, 19.839], [6.857, 4.511, 22.122], [3.176, 2.873, 19.949], [8.363, 2.975, 19.576], [3.08, 8.551, 14.326], [4.328, 1.009, 21.927], [7.179, 6.259, 23.94], [4.369, 9.76, 23.885], [8.376, 6.062, 19.847], [6.866, 2.447, 18.249], [8.324, 1.01, 23.509], [5.701, 7.777, 17.387], [4.369, 6.257, 23.881], [8.328, 8.008, 23.511], [1.612, 8.009, 22.121], [3.074, 4.507, 23.511], [7.176, 2.761, 23.938], [6.859, 8.008, 22.123], [5.739, 2.76, 22.411], [7.178, 9.758, 23.938], [4.233, 1.144, 19.779], [0.365, 2.771, 20.266], [5.74, 9.758, 22.412], [5.652, 2.696, 20.265], [10.332, 9.751, 20.191], [0.489, 2.76, 22.408], [5.928, 4.506, 18.253], [8.326, 4.51, 23.511], [1.603, 1.009, 22.121], [9.518, 1.085, 19.621], [0.491, 6.26, 22.412], [5.467, 6.248, 20.27], [6.686, 6.65, 18.574], [4.334, 8.015, 21.93], [4.366, 2.759, 23.88], [1.221, 6.572, 13.542], [0.048, 7.651, 15.555], [4.625, 9.022, 11.537], [4.603, 8.504, 10.412], [2.899, 5.104, 18.822], [8.183, 6.38, 11.823], [5.238, 1.254, 18.076], [3.628, 9.826, 16.699], [4.766, 6.722, 14.5], [4.123, 8.501, 20.566], [6.305, 4.787, 15.273], [9.336, 7.832, 13.203], [2.393, 4.275, 16.096], [2.654, 7.361, 16.989], [0.499, 6.277, 20.316], [8.092, 7.454, 12.705], [10.079, 2.669, 15.467], [7.68, 9.354, 16.501]]}, "structure_after_r2SCAN": {"cell_angstrom": [10.5, 10.5, 29.0], "elements": "O Si O Si O O O Si Si Si Si O O O O O O O Si O O O O O O O O Si Si O O O Si Si Si Si O O O O O Si O Si Si O O Si O O O Si Si Si O O Si O O O O O O O O O O Si Si O O Si O O O O Hf O Hf O Hf O O O O O O O Hf O O O O Hf O Hf Hf Hf Hf Hf O O O O O O O O Hf Hf O O O O O O O O Hf Hf O O Hf O Hf O O Hf O Hf O Hf O O Hf O Hf O Hf Hf O Hf O O O O O B O O O Ra O B Ra O B O O B Ra Ra", "tags": "111000110111011110001100110111010010110011110001111000000001000001000001122112111111121221121221221122221211112111222112122222222112112122121122111111111111111111", "positions_angstrom": [[7.39, 3.903, 11.69], [1.641, 6.752, 11.955], [5.848, 2.577, 9.31], [8.991, 2.382, 6.162], [5.299, 9.043, 7.061], [9.316, 6.219, 5.076], [10.484, 3.042, 10.905], [7.548, 2.286, 11.538], [4.609, 7.704, 7.644], [0.392, 4.466, 10.218], [4.91, 2.404, 10.679], [10.531, 0.29, 11.489], [9.418, 9.768, 7.424], [0.703, 2.132, 13.362], [7.151, 5.493, 9.658], [3.172, 6.314, 11.628], [4.16, 5.336, 9.395], [3.86, 3.095, 7.95], [1.38, 1.75, 6.521], [6.755, 5.609, 5.069], [4.402, 3.777, 11.392], [4.609, 7.897, 9.284], [10.026, 8.776, 5.075], [5.055, 3.831, 5.81], [5.998, 1.712, 11.7], [8.093, 1.76, 10.077], [8.08, 2.36, 7.516], [4.304, 5.342, 11.031], [10.537, 7.042, 14.345], [1.352, 8.285, 11.537], [10.437, 7.407, 7.274], [8.712, 1.831, 12.534], [5.292, 5.45, 5.742], [2.692, 6.386, 6.093], [2.672, 0.88, 9.224], [8.342, 5.941, 8.702], [5.658, 5.999, 11.601], [9.708, 5.223, 9.348], [0.071, 2.704, 6.435], [8.96, 0.892, 5.458], [1.8, 4.194, 9.396], [10.334, 1.835, 12.097], [0.705, 5.622, 11.315], [0.696, 9.536, 10.734], [9.948, 10.167, 5.926], [8.339, 5.241, 7.261], [8.464, 3.611, 5.243], [7.188, 1.771, 8.751], [4.167, 5.077, 15.497], [1.895, 10.158, 9.872], [2.924, 3.412, 16.78], [4.161, 2.634, 6.428], [5.199, 0.071, 7.576], [8.218, 5.172, 5.642], [0.951, 0.298, 5.923], [2.693, 2.35, 5.756], [10.4, 7.28, 5.643], [2.547, 5.174, 7.186], [3.906, 0.121, 8.555], [10.193, 8.773, 9.701], [8.208, 7.57, 8.543], [5.4, 6.366, 7.109], [3.919, 6.022, 5.059], [6.625, 0.3, 8.284], [1.715, 1.569, 8.085], [3.456, 1.735, 10.369], [4.995, 1.237, 6.45], [9.597, 8.398, 8.274], [3.162, 4.442, 8.514], [3.12, 7.67, 6.987], [1.366, 6.71, 5.242], [7.151, 5.444, 11.283], [8.703, 8.785, 19.085], [2.785, 10.243, 24.167], [2.786, 6.745, 24.171], [9.894, 5.748, 15.059], [5.368, 4.916, 20.012], [2.783, 3.242, 24.167], [5.373, 8.912, 13.696], [5.76, 10.237, 14.999], [2.429, 3.166, 18.77], [0.91, 7.881, 18.326], [1.118, 5.019, 18.402], [5.752, 10.063, 20.552], [0.863, 1.98, 18.227], [5.19, 4.995, 22.158], [1.975, 5.486, 15.983], [10.44, 5.001, 22.156], [3.936, 8.494, 23.743], [3.344, 1.286, 18.925], [9.032, 6.094, 17.664], [10.443, 8.493, 22.158], [4.01, 8.504, 20.0], [3.932, 1.493, 23.74], [7.711, 1.496, 22.354], [2.851, 7.276, 18.976], [1.35, 10.243, 22.638], [6.601, 6.745, 22.642], [3.357, 7.101, 15.238], [10.362, 8.399, 20.016], [10.437, 1.5, 22.155], [2.465, 4.995, 22.353], [10.476, 10.247, 24.106], [10.474, 3.247, 24.107], [8.179, 2.997, 16.713], [10.478, 6.745, 24.113], [7.244, 8.362, 12.933], [8.681, 1.165, 19.067], [10.843, 6.415, 17.013], [10.435, 5.042, 20.071], [7.715, 4.996, 22.352], [3.992, 3.36, 20.083], [9.223, 3.551, 19.748], [3.394, 8.831, 14.225], [5.186, 1.494, 22.157], [8.037, 6.744, 24.17], [5.227, 10.246, 24.115], [9.282, 6.628, 20.347], [7.652, 2.905, 18.562], [9.182, 1.495, 23.739], [6.631, 7.794, 17.486], [5.227, 6.742, 24.111], [9.186, 8.494, 23.742], [2.47, 8.494, 22.351], [3.933, 4.992, 23.741], [8.034, 3.247, 24.168], [7.717, 8.493, 22.353], [6.597, 3.246, 22.641], [8.036, 10.243, 24.168], [5.008, 1.57, 19.947], [1.208, 3.281, 20.516], [6.598, 10.244, 22.642], [6.444, 3.123, 20.503], [11.202, 10.249, 20.424], [1.347, 3.245, 22.638], [6.728, 4.863, 18.546], [9.184, 4.995, 23.741], [2.461, 1.494, 22.351], [10.364, 1.596, 19.894], [1.349, 6.746, 22.642], [6.328, 6.704, 20.521], [7.644, 7.015, 18.901], [5.192, 8.5, 22.16], [5.224, 3.244, 24.11], [1.472, 6.662, 13.56], [0.57, 7.926, 15.581], [4.781, 9.102, 11.49], [4.684, 8.532, 10.403], [3.825, 5.628, 18.945], [8.222, 6.372, 12.017], [6.056, 1.581, 18.273], [3.578, 10.7, 16.441], [5.291, 7.229, 14.665], [4.973, 8.969, 20.79], [6.936, 5.442, 15.803], [9.529, 7.798, 13.329], [3.07, 4.603, 16.119], [3.301, 7.846, 17.057], [1.425, 6.809, 20.534], [8.276, 7.565, 12.762], [10.596, 3.068, 15.647], [7.686, 10.18, 16.939]]}, "run_times": ["melt and quench of 2 cells with the learned potential PET-MAD, 64 runs (162 atoms): 3,363 to 5,382 s each on 4 vCPUs (AMD EPYC).", "r²SCAN relaxation, 128 runs (162 atoms): 277 to 1,927 s each on 16 vCPUs (AMD EPYC, Intel Xeon).", "HSE06 single point, 4 runs (162 atoms): 402 to 919 s each on 16 vCPUs (AMD EPYC, Intel Xeon)."]}